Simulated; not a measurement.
{"formula": "KSCN", "space_group": "Pbcm", "property": "electronic permittivity and Born charges", "method": {"name": "HSE06 perturbation theory, with the ions held, on the structure from r²SCAN", "program": "dft", "known_error": "In our tests of HSE06 on 19 crystals without moments, the electronic permittivity was typically 2% from the measured one, and at worst 35% too low."}, "notes": ["The indices and the reflectance, at normal incidence, hold well below the gap and above the vibrations, and the polarisability is by Clausius and Mossotti's relation. A single permittivity is a mean over directions, and the single index and the reflectance follow from the mean electronic permittivity. The principal indices are listed lowest first, and the birefringence is their spread.", "Tensors have x along a and y in the plane of a and b, and a Born tensor is that of the atom at its site's listed position, with a row for each direction of the field.", "The structure's stability wasn't tested in HSE06.", "The remaining notes are on the crystal's structure and ground state.", "The gap in r²SCAN is typically 20 to 30% too narrow, by our tests."], "structure": {"cell": {"a": 6.696, "b": 6.665, "c": 7.517}, "sites": [["K", "4c", 0.1967, 0.25, 0], ["C", "4d", 0.2313, 0.7102, 0.25], ["N", "4d", 0.1104, 0.5813, 0.25], ["S", "4d", 0.3975, 0.8887, 0.25]], "relaxed_in": "r²SCAN", "starting_structure": "a calculated one from the Materials Project"}, "values": {"electronic_permittivity": 2.73, "refractive_index": 1.65, "principal_refractive_indices": [1.518, 1.693, 1.735], "birefringence": 0.217, "reflectance_below_the_gap": 0.06, "electronic_polarisability_Å3_per_formula_unit": 7.31, "electronic_permittivity_tensor": [[2.87, 0, 0], [0, 3.01, 0], [0, 0, 2.3]], "born_charges_e": [{"site": "K", "mean": 1.24, "tensor": [[1.29, 0, 0], [0, 1.26, 0.08], [0, -0.01, 1.17]]}, {"site": "C", "mean": 0.89, "tensor": [[1.29, 1.36, 0], [1.43, 1.45, 0], [0, 0, -0.09]]}, {"site": "N", "mean": -1.28, "tensor": [[-1.58, -0.74, 0], [-0.86, -1.61, 0], [0, 0, -0.64]]}, {"site": "S", "mean": -0.85, "tensor": [[-1.01, -0.47, 0], [-0.43, -1.1, 0], [0, 0, -0.44]]}]}, "measured": ["Measured: refractive index 1.66 (at 589 nm)."], "ground_state": {"method": "r²SCAN", "program": "dft", "energy_above_hull_meV_per_atom": 34, "magnetic_order": "none"}, "run_times": {"this_property": ["HSE06 single point (16 atoms, 8 k-points): 8 s on 16 vCPUs (AMD EPYC).", "HSE06 DFPT permittivity and Born charges with their ground state (16 atoms, 8 k-points, further k-points of its own for the field's response): 39 s on 16 vCPUs (AMD EPYC).", "Together these used 13 vCPU-minutes."]}}